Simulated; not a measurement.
{"material": "amorphous Si₉₃B₇ oxynitride with 33% N", "family": "silicate glasses and oxynitrides", "design": {"base": "Si", "second": "B", "second_percent": 7, "third": null, "third_percent": 0, "fourth": null, "fourth_percent": 0, "nitrogen": 33}, "nominal_atomic_percent": {"B": 2.61, "N": 20.72, "O": 42.06, "Si": 34.62}, "method": "The learned potential PET-MAD-S 1.6 cooled 6 melts of about 100 atoms (starting temperature 4000 to 4500 K) at 110 to 120 K/ps, with its pressure corrected to DFT's, to 45% of their starting temperature, and then to 300 K in a few ps. r²SCAN+rVV10 then relaxed each glass's atoms and volume at 0 K. Springs kept the hot anions from pairing. So fast a quench leaves more disorder than a real glass has, and the composition may really crystallise or unmix. VASP then calculated the cells in r²SCAN+rVV10 at one k-point, without spin. A cell counts as relaxed if no force is over 0.15 eV/Å. A learned potential proposes how the ions follow a strain or a field, and directions in which it slides are pinned. That can leave one cell's modulus a fifth too high. The moduli are Voigt's averages, an upper bound. Neighbours are counted within 1.32 times the cation's usual distance to its three nearest anions, and their means are over the cations. The mean bond length averages each kind of bond's median. The formation energy is from the elements' crystals and molecules, whose runs had their own cutoff and k-meshes, with no correction. The electrons' responses are plain r²SCAN's. The spectrum is of independent electrons on a finer mesh, with the empty bands raised by HSE06's shift. Tauc's line is fitted where α is 30,000 to 200,000 per cm, and no gap is given where it ends well below the cells' lowest transitions. The index is at 633 nm, from ε∞ in a finite field, with that spectrum's dispersion.", "check_against_measurements": {"summary": "Against measurements on dense films and bulk glasses of oxides and oxynitrides, this method's mean error, and its root-mean-square error in a change, were: density 1% low and 5% (45 cases); Young's modulus 18% low and 21% (29 cases); index 1% high and 3% (34 cases); dielectric constant κ 3% low and 37% (76 cases); Tauc gap 13% low and 23% (31 cases, and 1 with no value). Over amorphous materials of all sorts, they were 1% high and 2% for 50 bond lengths, and 1% high and 13% for 53 coordination numbers. No formation energy or thermal conductivity was compared.", "properties": {"density": {"bar": "met", "least_change_taken_as_resolved": "12%"}, "Young's modulus": {"bar": "missed, with an error in a change of 21% (23% among films), against a bar of 11% and 64% for predicting no change", "least_change_taken_as_resolved": "26%"}, "refractive index": {"bar": "missed, with an error in a change of 4.1% among films, against a bar of 3.5% and 19% for predicting no change", "least_change_taken_as_resolved": "7%"}, "dielectric constant κ": {"bar": "missed, with an error in a change of 37% (45% among films), against a bar of 15% and 90% for predicting no change", "least_change_taken_as_resolved": "45%"}, "Tauc gap": {"bar": "missed, with an error in a change of 23%, against a bar of 9% and 39% for predicting no change", "least_change_taken_as_resolved": "26%"}, "mean bond length": {"bar": "missed, with an error in a change of 2.7% among films, against a bar of 2% and 22% for predicting no change", "least_change_taken_as_resolved": "4%"}, "mean coordination number": {"bar": "missed, with an error in a change of 13% (15% among films), against a bar of 10% and 69% for predicting no change", "least_change_taken_as_resolved": "17%"}}}, "caution": "Some of these results are doubtful; see the notes after them.", "density_g_per_cm3": {"mean": 2.538, "standard_error": 0.072, "cells": 6}, "youngs_modulus_gpa": {"mean": 117.513, "standard_error": 8.35, "cells": 6}, "refractive_index": {"mean": 1.646, "standard_error": 0.013, "cells": 4}, "static_dielectric_constant": {"mean": 5.077, "standard_error": 0.129, "cells": 4}, "tauc_gap_ev": {"mean": 4.944, "standard_error": 0.27, "cells": 4}, "mean_coordination": {"mean": 3.897, "standard_error": 0.015, "cells": 6}, "mean_bond_length_angstrom": {"mean": 1.656, "standard_error": 0.002, "cells": 6}, "formation_energy_ev_per_atom": {"mean": -2.192, "standard_error": 0.013, "cells": 6}, "reuss_lower_bound_on_youngs_modulus_gpa": 108.25, "neighbours": {"B": {"N": {"number": 1.625, "median_distance_angstrom": 1.457}, "O": {"number": 1.188, "median_distance_angstrom": 1.364}}, "N": {"B": {"number": 0.21, "median_distance_angstrom": 1.457}, "Si": {"number": 2.694, "median_distance_angstrom": 1.732}}, "O": {"B": {"number": 0.075, "median_distance_angstrom": 1.364}, "Si": {"number": 1.944, "median_distance_angstrom": 1.626}}, "Si": {"N": {"number": 1.614, "median_distance_angstrom": 1.732}, "O": {"number": 2.367, "median_distance_angstrom": 1.626}}}, "spectrum": {"note": "Near and below the gap it includes the defect states that so fast a quench leaves.", "photon_energy_ev": [3.9, 4.4, 4.9, 5.4, 5.9, 6.4, 6.9, 7.4, 7.9], "epsilon_2": [0.005, 0.011, 0.018, 0.056, 0.147, 0.347, 0.478, 0.685, 0.881]}, "notes_on_the_results": {"known_limit": "Over the 6 cells of amorphous Si₉₃B₇ oxynitride with 33% N, 3 of the 16 B atoms have only two neighbours. The learned potential's fast quench often leaves such atoms, so boron's coordination here, and the properties that depend on it, needn't be a real glass's.", "remarks": ["HSE06's highest filled and lowest empty levels at Γ, which may be a defect's, lie 3.45, 3.56, 4.55, 4.26 eV apart in the cells. It puts the six levels on each side of the gap 0.97 eV further apart, on average, than r²SCAN does.", "Tauc's line is fitted to the cells' mean r²SCAN spectrum of independent electrons, raised by that much, where α is 30,000 to 200,000 cm⁻¹. α first reaches 10,000 cm⁻¹ at 5.15 eV and 100,000 cm⁻¹ at 7.15 eV.", "The cells' own indices are 1.674, 1.651, 1.651, 1.610, and those cells' mean density is 2.465 g/cm³."]}, "run_times": ["melt and quench on the learned potential PET-MAD-S 1.6 (with VASP's single points, to correct its pressure), 6 runs (97 to 102 atoms): 6,580 to 8,179 s each on 4 vCPUs (AMD EPYC).", "r²SCAN+rVV10 relaxation in VASP, 6 runs (97 to 102 atoms): 197 to 536 s each on 16 vCPUs (AMD EPYC, Intel Xeon).", "r²SCAN response to a field in VASP, 4 runs (97 to 102 atoms): 705 to 1,636 s each on 16 vCPUs (AMD EPYC, Intel Xeon).", "r²SCAN response to a field in VASP (again, by damped steps, as the Born charges had missed their sum rule), 2 runs (102 atoms): 947 to 2,357 s each on 16 vCPUs (AMD EPYC, Intel Xeon).", "r²SCAN+rVV10 force constants in VASP, 4 runs (97 to 102 atoms): 547 to 633 s each on 16 vCPUs (AMD EPYC, Intel Xeon).", "r²SCAN+rVV10 elastic constants in VASP, 6 runs (97 to 102 atoms): 547 to 1,328 s each on 16 vCPUs (AMD EPYC, Intel Xeon).", "HSE06 levels in VASP, 4 runs (97 to 102 atoms): 136 to 168 s each on 16 vCPUs (AMD EPYC, Intel Xeon).", "r²SCAN optical spectrum in VASP, 4 runs (97 to 102 atoms): 369 to 815 s each on 16 vCPUs (AMD EPYC, Intel Xeon)."]}